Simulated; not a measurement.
{"material": "amorphous In₆₆Mg₁₉Sn₁₅ oxide", "family": "amorphous oxide semiconductors", "design": {"base": "In", "second": "Sn", "second_percent": 15, "third": "Mg", "third_percent": 19, "fourth": null, "fourth_percent": 0}, "nominal_atomic_percent": {"In": 26.61, "Mg": 7.66, "O": 59.68, "Sn": 6.05}, "method": "One cell of this glass, which learned potentials quenched from the melt and DFT then relaxed. One cell's values scatter about the glass's. Springs kept the hot anions from pairing. So fast a quench leaves more disorder than a real glass has, and the composition may really crystallise or unmix. VASP then calculated the cells in r²SCAN+rVV10 at one k-point, without spin. A cell counts as relaxed if no force is over 0.15 eV/Å. A learned potential proposes how the ions follow a strain or a field, and directions in which it slides are pinned. That can leave one cell's modulus a fifth too high. The moduli are Voigt's averages, an upper bound. Neighbours are counted within 1.32 times the cation's usual distance to its three nearest anions, and their means are over the cations. The mean bond length averages each kind of bond's median. The formation energy is from the elements' crystals and molecules, whose runs had their own cutoff and k-meshes, with no correction. The electrons' responses are plain r²SCAN's. ε∞ is from our DFT code, by perturbation theory on a 3×3×3 mesh, with the cells as VASP had relaxed them. The ions' part of κ is VASP's, with Born charges from a finite field at one k-point. The spectrum is VASP's, of independent electrons on a 3×3×3 mesh, with the empty bands raised by HSE06's shift. Tauc's line is fitted where α is 30,000 to 200,000 per cm, and no gap is given where it ends well below the cells' lowest transitions. The index is at 633 nm, from our DFT code's ε∞, with that spectrum's dispersion.", "check_against_measurements": {"summary": "Against measurements on dense films and bulk glasses of oxides and oxynitrides, this method's mean error, and its root-mean-square error in a change, were: density 1% low and 5% (45 cases); Young's modulus 18% low and 21% (29 cases); index 1% high and 3% (34 cases); dielectric constant κ 3% low and 37% (76 cases); Tauc gap 13% low and 23% (31 cases, and 1 with no value). Over amorphous materials of all sorts, they were 1% high and 2% for 50 bond lengths, and 1% high and 13% for 53 coordination numbers. No formation energy or thermal conductivity was compared. Those cases had ε∞ from VASP's finite field at one k-point, so the index and κ with our DFT code's ε∞ haven't been compared with measurements.", "properties": {"density": {"bar": "met", "least_change_taken_as_resolved": "12%"}, "Young's modulus": {"bar": "missed, with an error in a change of 21% (23% among films), against a bar of 11% and 64% for predicting no change", "least_change_taken_as_resolved": "26%"}, "refractive index": {"bar": "missed, with an error in a change of 4.1% among films, against a bar of 3.5% and 19% for predicting no change", "least_change_taken_as_resolved": "7%"}, "dielectric constant κ": {"bar": "missed, with an error in a change of 37% (45% among films), against a bar of 15% and 90% for predicting no change", "least_change_taken_as_resolved": "57%"}, "mean bond length": {"bar": "missed, with an error in a change of 2.7% among films, against a bar of 2% and 22% for predicting no change", "least_change_taken_as_resolved": "4%"}, "mean coordination number": {"bar": "missed, with an error in a change of 13% (15% among films), against a bar of 10% and 69% for predicting no change", "least_change_taken_as_resolved": "17%"}}}, "atoms_in_the_cell": {"In": 26, "Mg": 8, "O": 59, "Sn": 6}, "density_g_per_cm3": 6.4, "youngs_modulus_gpa": 125.573, "mean_coordination": 5.65, "mean_bond_length_angstrom": 2.136, "formation_energy_ev_per_atom": -1.966, "static_dielectric_constant": 14.818, "refractive_index": 2.121, "bulk_modulus_gpa": 128.925, "shear_modulus_gpa": 46.937, "electronic_dielectric_constant": 4.26, "hse06_gap_between_levels_at_gamma_ev": 2.473, "failures": [], "structure_from_the_learned_potential": {"cubic_cell_side_angstrom": 10.81, "positions_angstrom": {"In": [[0.342, 2.007, 9.023], [10.423, 1.382, 5.168], [8.636, 7.314, 7.786], [5.77, 9.41, 7.696], [0.201, 4.576, 6.986], [3.1, 9.496, 5.821], [2.197, 0.284, 0.162], [5.029, 1.584, 8.246], [4.929, 2.469, 1.755], [8.876, 4.607, 9.996], [7.895, 2.956, 2.745], [5.361, 10.301, 10.726], [7.478, 8.586, 2.76], [4.297, 8.513, 2.443], [9.991, 0.042, 2.41], [9.635, 6.471, 2.097], [5.172, 3.675, 4.823], [3.209, 6.36, 6.671], [2.485, 2.495, 6.206], [9.606, 9.363, 10.486], [7.993, 2.55, 7.145], [5.592, 4.557, 10.283], [0.144, 3.407, 1.654], [3.627, 7.325, 9.841], [10.734, 8.082, 4.965], [8.176, 10.121, 5.469]], "Mg": [[6.005, 5.066, 7.482], [2.862, 4.101, 9.37], [5.324, 0.518, 4.502], [1.555, 5.952, 4.062], [0.645, 6.054, 9.729], [6.744, 7.429, 10.589], [1.482, 8.226, 1.522], [6.112, 7.177, 5.509]], "O": [[3.664, 2.067, 4.584], [4.923, 5.489, 5.844], [8.904, 0.824, 6.585], [3.794, 10.044, 3.853], [2.343, 5.89, 10.682], [1.213, 10.236, 2.009], [7.144, 5.65, 9.392], [3.427, 1.065, 1.793], [6.513, 3.977, 1.347], [3.356, 2.732, 8.021], [3.828, 3.679, 0.324], [6.043, 2.157, 3.574], [5.0, 6.274, 0.735], [5.774, 7.332, 3.535], [8.182, 8.295, 9.553], [9.262, 3.664, 5.926], [9.147, 0.408, 0.387], [0.439, 7.316, 2.988], [7.01, 4.676, 4.002], [0.592, 1.825, 3.203], [6.728, 10.0, 4.071], [6.357, 1.125, 0.934], [5.341, 8.427, 9.465], [7.547, 5.972, 6.491], [8.863, 3.01, 0.765], [2.08, 4.668, 5.884], [4.356, 5.446, 8.694], [9.463, 4.507, 3.091], [3.929, 0.623, 9.845], [8.628, 7.271, 4.106], [4.466, 4.535, 2.942], [3.167, 8.966, 0.523], [6.666, 0.226, 9.055], [6.021, 8.913, 1.268], [9.065, 2.602, 8.975], [10.323, 8.547, 7.131], [8.858, 1.351, 3.619], [0.524, 2.314, 6.882], [10.574, 5.989, 5.44], [2.905, 7.003, 2.564], [9.301, 8.897, 1.745], [0.508, 10.643, 9.448], [7.641, 6.653, 1.461], [6.081, 3.127, 6.743], [1.604, 4.533, 2.607], [5.084, 0.214, 6.533], [7.357, 8.606, 6.616], [1.684, 0.381, 5.269], [10.027, 9.98, 4.48], [0.477, 8.096, 10.268], [10.358, 5.321, 0.472], [9.873, 5.765, 8.444], [6.453, 2.862, 9.373], [0.971, 4.104, 8.903], [2.014, 7.679, 5.346], [4.598, 8.079, 6.477], [2.629, 9.839, 7.778], [2.041, 7.083, 8.336], [1.047, 2.117, 0.179]], "Sn": [[3.126, 5.245, 1.57], [2.32, 0.722, 3.386], [8.725, 5.347, 4.904], [6.131, 5.674, 2.426], [7.759, 1.614, 10.397], [1.04, 8.913, 8.388]]}}, "structure_relaxed_by_dft": {"cubic_cell_side_angstrom": 10.786, "positions_angstrom": {"In": [[0.345, 2.007, 9.009], [10.386, 1.406, 5.154], [8.597, 7.265, 7.781], [5.753, 9.384, 7.689], [0.206, 4.569, 6.971], [3.129, 9.494, 5.838], [2.19, 0.284, 0.16], [5.011, 1.591, 8.216], [4.911, 2.458, 1.742], [8.839, 4.598, 9.985], [7.872, 2.958, 2.731], [5.336, 10.278, 10.699], [7.462, 8.578, 2.763], [4.289, 8.497, 2.438], [9.968, 0.04, 2.398], [9.621, 6.475, 2.076], [5.152, 3.671, 4.802], [3.202, 6.344, 6.66], [2.477, 2.489, 6.185], [9.577, 9.339, 10.448], [7.972, 2.558, 7.128], [5.565, 4.556, 10.249], [0.135, 3.394, 1.661], [3.593, 7.333, 9.799], [10.731, 8.074, 4.954], [8.202, 10.032, 5.511]], "Mg": [[5.983, 5.035, 7.455], [2.846, 4.106, 9.341], [5.339, 0.513, 4.497], [1.557, 5.928, 4.065], [0.633, 6.037, 9.708], [6.715, 7.416, 10.573], [1.474, 8.215, 1.532], [6.096, 7.15, 5.493]], "O": [[3.65, 2.071, 4.554], [4.91, 5.472, 5.822], [8.867, 0.826, 6.569], [3.809, 10.021, 3.848], [2.338, 5.876, 10.643], [1.208, 10.217, 2.019], [7.12, 5.652, 9.359], [3.421, 1.048, 1.787], [6.496, 3.971, 1.32], [3.331, 2.733, 8.004], [3.812, 3.67, 0.314], [6.032, 2.151, 3.56], [4.985, 6.277, 0.725], [5.759, 7.318, 3.524], [8.146, 8.273, 9.531], [9.246, 3.64, 5.889], [9.136, 0.408, 0.371], [0.444, 7.298, 2.995], [6.992, 4.673, 3.984], [0.631, 1.847, 3.24], [6.746, 9.979, 4.103], [6.342, 1.124, 0.917], [5.324, 8.409, 9.453], [7.527, 5.922, 6.474], [8.844, 3.0, 0.759], [2.081, 4.656, 5.852], [4.336, 5.446, 8.657], [9.448, 4.513, 3.075], [3.923, 0.654, 9.823], [8.607, 7.276, 4.116], [4.452, 4.532, 2.927], [3.151, 8.959, 0.516], [6.66, 0.229, 9.021], [6.017, 8.904, 1.268], [9.052, 2.599, 8.948], [10.273, 8.537, 7.111], [8.863, 1.374, 3.58], [0.522, 2.31, 6.869], [10.553, 5.985, 5.443], [2.897, 6.991, 2.548], [9.281, 8.871, 1.733], [0.511, 10.629, 9.397], [7.627, 6.636, 1.448], [6.048, 3.086, 6.713], [1.594, 4.529, 2.6], [5.022, 0.196, 6.516], [7.324, 8.545, 6.622], [1.705, 0.355, 5.299], [10.022, 9.975, 4.471], [0.476, 8.078, 10.25], [10.339, 5.31, 0.469], [9.84, 5.735, 8.432], [6.446, 2.872, 9.33], [0.962, 4.092, 8.891], [2.024, 7.682, 5.343], [4.596, 8.044, 6.474], [2.685, 9.73, 7.835], [1.986, 7.025, 8.304], [1.038, 2.109, 0.195]], "Sn": [[3.11, 5.237, 1.558], [2.329, 0.712, 3.399], [8.713, 5.338, 4.884], [6.117, 5.666, 2.409], [7.747, 1.607, 10.358], [1.027, 8.88, 8.361]]}}, "run_times": ["r²SCAN response to a field in our DFT code, 4 runs (97 to 99 atoms): 27 to 32 s each on one H100."]}